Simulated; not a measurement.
{"formula": "V2Rh", "space_group": "C2/m", "property": "magnetic ground state among collinear orders", "method": {"name": "r²SCAN", "program": "dft", "known_error": "On metals of V to Ni other than oxides and halides in our tests, it told rightly whether a magnet has a net moment or is an antiferromagnet in 82 of 96, made strong magnets' net moments 14% too large on average, and gave moments to 13 of 22 that have no magnetic order. Its competing phases and elements may have used any of our builds. Put on one zero, their energies agreed within 0.13 meV per atom in nine of ten, but about one magnetic run in fifty ended in another state."}, "notes": ["The moments are spins alone, and a site's is that within a sphere whose radius is about 0.4 of its atom's shortest bond.", "A label such as V1 counts that element's sites, in the structure's order.", "Plain r²SCAN's moments in the antiferromagnetic metals that we tested were about right where the measured ones are large, but 1 to 2 μB too high where those are about 2 μB or less. Plain r²SCAN also gives moments, small or large, to many metals that have no magnetic order."], "caution": "Some of these results are doubtful; see the notes after them.", "values": {"magnetic_order": "antiferromagnetic", "kind_of_order_is_decided_in_this_method": true, "net_moment_μB_per_formula_unit": 0.0, "site_moments_μB": {"V1": [0.17, -0.17], "V2": [0.85, -0.85], "V3": [0.89, -0.89], "Rh": [0.1, -0.1]}, "list_of_orders": [{"order": "the ground state's order (spins opposed in all of the V2–V3 pairs at 2.56 Å)", "energy_meV_per_magnetic_atom": -0.9}, {"order": "no moments", "energy_meV_per_magnetic_atom": 0}]}, "structure": {"cell": {"a": 9.579, "b": 2.997, "c": 6, "beta": 109.24}, "sites": [["V", "2a", 0, 0, 0], ["V", "2c", 0, 0, 0.5], ["V", "4i", 0.3346, 0, 0.174], ["Rh", "4i", 0.3439, 0, 0.6902]], "relaxed_in": "r²SCAN", "starting_structure": "a calculated one from the Alexandria database"}, "ground_state": {"method": "r²SCAN", "program": "dft", "energy_above_hull_meV_per_atom": 87}, "notes_on_the_results": {"notes": ["By their coarse meshes of k-points, the list's energies can be several meV off.", "Spins are opposed in all of the V2–V3 pairs at 2.56 Å and in all of the V3–V3 pairs at 2.65 Å. The spins form alternating (101) layers, 2.1 Å apart. DFT often gives a metal weak moments that the real one lacks, so this one's may not be real.", "This is the lowest state found from 11 collinear starts. The list's distances and energies, per magnetic atom, are from rougher runs with fewer k-points, on the structure relaxed from parallel spins. With the two compared states relaxed and with the full k-points, this state lies 5.8 meV per magnetic atom below the state without moments. The atoms that count as magnetic here are 3/4 of the V."]}}